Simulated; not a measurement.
{"film": "amorphous In–Ga–Zn oxide (In:Ga:Zn = 2:1:1)", "defect": "one added H", "method": "Plane-wave PAW DFT in VASP 6.6.1, with the potentials In_d, Ga_d_GW, Zn, O and H, at 450 eV, in a periodic amorphous cell of about 72 metal atoms, made self-consistent at the one k-point (¼, ¼, ¼). Each run begins with a rough one in PBEsol, which in a charged cell gives a BRMIX warning, as it starts from neutral atoms. Every run is a single point at a structure that r²SCAN relaxed in our DFT code, in a cell that a learned potential had quenched. A defect's structure is a minimum from a search about one site. It needn't be the lowest there, nor its charge the stable one. The cell has one defect for about 100 O, and a uniform background cancels any charge. Its O are matched to the perfect film's by the least movement, which also names any vacant site, and a distance from the defect is from the nearest of that site and its H. r²SCAN and LAK are meta-GGAs, and HSE06 is a screened hybrid. A quadrupole coupling, as NMR sees it, is C_Q = eQV_zz/h, where V_zz is the largest principal value in size of the electric field gradient at the nucleus, with the atoms at rest and no spin. η is that tensor's asymmetry, from 0 to 1, and near 1 the sign of C_Q means little. Q is 2.85783 for ²H, −25.58 for ¹⁷O, 772 for ¹¹⁵In, 107 for ⁷¹Ga and 122 for ⁶⁷Zn, in mb (Pyykkö, Mol. Phys. 116, 1328, 2018), the last good to 8%. The cores are frozen, so their polarisation is left out. The atoms described are any H, any hydroxyl's O, the nearest metal to any H on metal and, where electrons are trapped, the nearby metal or pair of metals whose spheres gain most s electrons in r²SCAN. Beside an H, those must also match the metals that hold the electrons in our DFT code. If that leaves no O or no metal, the most changed one is added, which is that within 4 Å whose 1s level the defect moves most, up or down. In, Ga and Zn count as bonded to O within 2.65, 2.35 and 2.5 Å, and to H within 2.45, 2.2 and 2.25, and H to O within 1.3.", "film's_making": "The film is modelled by 8 cubic, periodic and stoichiometric cells of 171 atoms, with no surface and no hydrogen of their own. A learned potential cooled each from a melt, at 10 K/ps from 1,900 to 700 K, at no pressure. r²SCAN relaxed the cells to zero pressure, though a cube keeps a shear stress of about 1 GPa, and aged them: it put a vacancy (neutral, and +2) or a proton at each O, or a hydride beside each metal atom, relaxed, undid that and relaxed again, and kept any form that was over 0.04 eV lower with no O–O or metal–metal bond. A wider search can still find lower ones. A sputtered or ALD film isn't made so, and its structure may differ.", "known_errors": "Against PySCF's r²SCAN with all electrons in 11 small molecules, the gradients at In, Ga and Zn were on average 10 to 12% too small with the usual potentials, and 2 to 4% with semicore ones, which free the next s and p shells. With either they were about 4% too small at O, and 3% too large at H. In four cells of amorphous InGaZnO₄, semicore potentials raised In's by 10%, Ga's by 9% and Zn's by 4%. No value here is corrected for that. In five defects' cells with the usual potentials, a cutoff of 600 eV or four k-points moved an element's in r²SCAN by under 1% on average. No larger cell was tried, and no second code has repeated a film.", "lab_check": "Against seven measured couplings of Zn, Ga and O in crystalline oxides and hydroxides, r²SCAN's median miss was 20%, which misses our bar of 15%, LAK's 20% and HSE06's 18%. r²SCAN's were 20 to 26% too small at three Ga, 43% at the one Zn, and up to 17% too large at three O. With semicore potentials, which we tried afterwards, its median miss was 18%. We found none at In or H, or in a film.", "series": "Quadrupole couplings: added H atoms in amorphous In–Ga–Zn oxide (In:Ga:Zn = 2:1:1)", "cell": {"name": "cell 8, site 147", "atoms_with_no_defect": "In36 Ga18 Zn18 O99", "side_Å": 12.94, "film's_density_g/cm³": 6.1}, "charge": "+1", "hydrogen_is": "a hydroxyl", "atoms_within_4_Å_of_the_defect_or_described_below,_by_their_numbers_in_this_cell,_xyz_in_Å": "H 171: 0.00 0.00 0.00; O 121: 0.67 0.43 0.54; O 147: -2.01 0.58 0.32; O 91: -0.62 -2.10 0.72; In 18: 2.10 0.77 -1.00; In 28: 1.27 -1.14 1.83; Ga 47: -2.15 -1.28 -0.03; Ga 45: -1.18 1.31 1.84; O 169: -1.16 -1.44 -1.77; O 105: 0.34 1.62 -2.01; O 159: 1.50 -0.98 -2.05; In 14: -1.57 2.16 -1.08; O 110: -0.26 0.24 2.99; O 74: -0.75 2.90 0.86; In 4: 0.64 -2.81 -1.20; O 165: 2.07 -2.40 0.38; In 32: -0.16 -0.08 -3.20; O 114: 2.48 2.66 0.05; O 115: 3.78 0.06 0.19; O 129: 2.50 0.29 2.95; O 156: -2.80 1.29 -2.52", "nuclei": [{"nucleus": "²H of atom 171", "is": "a hydroxyl's H", "neighbours_(and_how_many_O_each_metal_has)": "nearest O at 0.966 and 2.12 Å; its O has In at 2.12 Å (6 O), In at 2.12 Å (6 O)", "C_Q_MHz": {"r²SCAN": 0.294, "LAK": 0.294, "HSE06": 0.297}, "η": {"r²SCAN": 0.03, "LAK": 0.03, "HSE06": 0.03}}, {"nucleus": "¹⁷O of atom 121", "is": "a hydroxyl's O", "neighbours_(and_how_many_O_each_metal_has)": "In at 2.12 Å (6 O), In at 2.12 Å (6 O); H at 0.966 Å", "from_the_defect_Å": 0.97, "in_the_perfect_film": "Ga at 1.90 Å (5 O), In at 2.05 Å (6 O), In at 2.07 Å (6 O)", "moved_from_there_Å": 0.28, "in_the_perfect_film_in_r²SCAN": {"C_Q_MHz": 4.6, "η": 0.6}, "C_Q_MHz": {"r²SCAN": -6.38, "LAK": -6.8, "HSE06": -6.28}, "η": {"r²SCAN": 0.13, "LAK": 0.09, "HSE06": 0.15}}, {"nucleus": "⁷¹Ga of atom 45", "is": "the most changed metal within 4 Å", "neighbours": "O at 1.82, 1.88, 1.91 and 1.94 Å; nearest metal Zn at 2.89 Å", "from_the_defect_Å": 2.55, "in_the_perfect_film": "O at 1.82, 1.86, 1.90, 1.93 and 2.31 Å; nearest metal In at 2.97 Å", "moved_from_there_Å": 0.42, "in_the_perfect_film_in_r²SCAN": {"C_Q_MHz": -21.6, "η": 0.45}, "C_Q_MHz": {"r²SCAN": -22.0, "LAK": -22.3, "HSE06": -22.9}, "η": {"r²SCAN": 0.28, "LAK": 0.28, "HSE06": 0.28}}], "other_atoms_within_4_Å": {"columns": "the atom (and its neighbours), its distance from the defect in Å, C_Q in MHz in the perfect film in r²SCAN, the same here in r²SCAN, LAK and HSE06, and η here in r²SCAN", "rows": ["O 147 (InGa2Zn) 2.12 2.64 2.60 2.49 2.72 0.54", "O 91 (In2Ga2) 2.31 -3.05 -3.14 -3.02 -3.22 0.68", "In 18 (6 O) 2.45 132 -119 -117 -122 0.88", "In 28 (6 O) 2.50 360 303 299 317 0.51", "Ga 47 (5 O) 2.50 -16.5 -19.1 -19.3 -19.9 0.60", "O 169 (In3Ga) 2.56 2.00 1.99 1.81 2.17 0.68", "O 105 (In4) 2.60 2.85 3.19 3.08 3.29 0.76", "O 159 (In4) 2.72 1.29 1.40 1.35 1.45 0.80", "In 14 (6 O) 2.88 233 220 219 229 0.40", "O 110 (In3Ga) 3.01 -4.43 -4.48 -4.30 -4.62 0.56", "O 74 (In3Ga) 3.11 -2.04 -2.61 -2.59 -2.62 0.43", "In 4 (6 O) 3.12 -168 -181 -179 -192 0.59", "O 165 (In3) 3.19 5.38 5.61 5.24 5.86 0.28", "In 32 (6 O) 3.20 203 197 195 207 0.97", "O 114 (In3Zn) 3.64 -2.33 -2.23 -2.10 -2.38 0.44", "O 115 (In3Ga) 3.79 3.06 2.78 2.62 2.94 0.33", "O 129 (In3Ga) 3.88 1.53 1.48 1.44 1.50 0.85", "O 156 (In3) 3.98 -3.00 -3.00 -2.79 -3.18 0.98"]}, "run_times": ["r²SCAN ground state, with core levels and field gradients, in VASP, 2 runs (171 to 172 atoms): 560 to 1,074 s each on 16 vCPUs (Intel Xeon).", "LAK ground state, with core levels and field gradients, in VASP (172 atoms): 707 s on 16 vCPUs (AMD EPYC).", "HSE06 ground state, with core levels and field gradients, in VASP (172 atoms): 3,320 s on 16 vCPUs (Intel Xeon)."]}